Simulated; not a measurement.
{"formula": "SrCm2O4", "space_group": "Cmcm", "property": "band gap", "method": {"name": "HSE06, without phonons or spin–orbit coupling, but for the values that name the coupling", "program": "dft", "known_error": "We have no test on such magnets, and in our tests on four magnetic dioxides of actinides HSE06 missed the measured gap by 0.3 eV on average."}, "notes": ["That is with the moments along c, and is only an estimate, since a magnet's band edges may be other states in the two methods.", "Coordinates of k are in the reciprocal axes of the conventional cell.", "The remaining notes are on the crystal's structure and ground state.", "Nearly all the compounds of Cm from which the hull is built are copies of like elements' compounds, so a missing competing phase is likelier than usual.", "r²SCAN can choose the wrong magnetic order, or give one to a crystal that really has none."], "caution": "The crystal's structure or ground state is in some doubt; see the notes after the results.", "values": {"band_gap_eV": 3.69, "gap_type": "direct", "valence_top_at": "zone-boundary point k = (0, 1, 0)", "conduction_bottom_at": "zone-boundary point k = (0, 1, 0)", "least_direct_gap_eV": 3.69, "band_gap_with_spin_orbit_eV": 3.16}, "structure": {"cell": {"a": 3.455, "b": 11.516, "c": 11.367}, "sites": [["Sr", "4c", 0, 0.1141, 0.25], ["Cm", "8f", 0, 0.3681, 0.0745], ["O", "4a", 0, 0, 0], ["O", "4c", 0, 0.463, 0.25], ["O", "8f", 0, 0.266, 0.6117]], "relaxed_in": "r²SCAN", "starting_structure": "a guess, made by putting other elements into another crystal's structure, with its cell estimated from like compounds, by learned potentials and a fit to DFT's volumes"}, "ground_state": {"method": "r²SCAN", "program": "dft", "energy_above_hull_meV_per_atom": 41, "band_gap_eV": 2.45, "band_gap_with_spin_orbit_eV": 1.92, "magnetic_order": "antiferromagnetic"}, "notes_on_the_results": {"notes": ["The valence bands are as high at a point near k = (0.07, 1, 0), to within 0.01 eV.", "The gap with spin–orbit coupling is HSE06's, less the 0.53 eV that the coupling takes from the gap in r²SCAN on this structure.", "The remaining notes are on the crystal's structure and ground state.", "Another structure of this formula, one built by analogy with a form of SrNd₂O₄, in space group Pnma, lies 31 meV per atom below the crystal.", "In rougher runs, whose k-points may differ, another magnetic order lies only 2.9 meV per Cm above the one that is given, and has a gap in r²SCAN that is about 0.3 eV narrower."]}, "run_times": {"this_property": ["HSE06 single point with band energies (14 atoms, 48 k-points, bands at 2 k-points, spin-polarised): 4.3 min on 16 vCPUs (Intel Xeon)."]}}